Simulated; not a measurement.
{"formula": "Lu2GeI2", "space_group": "R-3m", "property": "band gap", "method": {"name": "HSE06, without phonons or spin–orbit coupling, but for the values that name the coupling", "program": "dft", "known_error": "In our tests on 27 semiconductors to which it gave under 1 eV, HSE06 missed the measured gap by 0.2 eV on average."}, "notes": ["The change that spin–orbit coupling makes to the gap is from HSE06 made self-consistent with it.", "In our tests on 16 gaps under 4 eV, HSE06 with the coupling was 0.2 eV narrower than measured on average, and it can be 1 eV narrower in an ionic crystal.", "Coordinates of k are in the reciprocal axes of the conventional cell."], "values": {"band_gap_eV": 0.55, "gap_type": "indirect", "valence_top_at": "Γ", "conduction_bottom_at": "zone-boundary point k = (0.5, 0, 0.5)", "least_direct_gap_eV": 1.13, "least_direct_gap_at": "zone-boundary point k = (0.5, 0, 0.5)", "band_gap_with_spin_orbit_eV": 0.42, "least_direct_gap_with_spin_orbit_eV": 1.11}, "structure": {"cell": {"a": 4.124, "c": 31.185}, "sites": [["Lu", "6c", 0, 0, 0.3812], ["Ge", "3a", 0, 0, 0], ["I", "6c", 0, 0, 0.2223]], "relaxed_in": "r²SCAN+rVV10", "starting_structure": "a calculated one, made by putting other elements into a structure from the Materials Project or the Crystallography Open Database and relaxing it with the learned potential PET-OMat"}, "ground_state": {"method": "r²SCAN+rVV10", "program": "dft", "energy_above_hull_meV_per_atom": 0, "band_gap_eV": 0.34, "band_gap_with_spin_orbit_eV": 0.23, "magnetic_order": "none"}, "run_times": {"this_property": ["HSE06 single point with band energies (5 atoms, 98 k-points, bands at 2 k-points): 21 s on 16 vCPUs (Intel Xeon).", "HSE06 single point (5 atoms, 32 k-points): 10 s on 16 vCPUs (AMD EPYC).", "HSE06+SOC single point (5 atoms, 32 k-points): 37 s on 16 vCPUs (AMD EPYC).", "Together these used 18 vCPU-minutes."]}}